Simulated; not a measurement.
{"formula": "KPuBr6", "space_group": "R-3", "property": "electric field gradients and quadrupole couplings", "method": {"name": "r²SCAN+U (U = 1 eV on Pu)", "program": "dft", "known_error": "In our tests on 74 crystals, none a known magnet or with a U, 83 quadrupole couplings lay typically 10% from the measured ones, but small ones can be far off, and in four salts with nearly degenerate d orbitals Fe's Mössbauer splittings were mostly 1.6 to 3 times too large."}, "notes": ["The gradients are for atoms at rest. Vzz is the tensor's principal value of largest size. A coupling is the size of eQVzz/h, for the isotope's tabulated quadrupole moment Q (Stone, IAEA, INDC(NDS)-0833, 2021).", "Spin–orbit coupling is left out, which can move the gradients at and beside Pu. In our tests it moved some heavy elements' by next to nothing, and Bi's in Bi₂Se₃ by over half.", "The gradients are those of the magnetic state, whose order, uneven filling of the orbitals or slight distortion can give a site a gradient or an asymmetry that the structure's symmetry forbids. Where it makes a site's atoms differ, the largest is given. An NQR line leaves out the hyperfine field of that order, which would split it.", "The remaining notes are on the crystal's structure and ground state.", "r²SCAN+U can choose the wrong magnetic order, or give one to a crystal that really has none."], "caution": "The crystal's structure or ground state is in some doubt; see the notes after the results.", "structure": {"cell": {"a": 7.232, "c": 20.063}, "sites": [["K", "3a", 0, 0, 0], ["Pu", "3b", 0, 0, 0.5], ["Br", "18f", 0.0046, 0.393, 0.0896]], "relaxed_in": "r²SCAN+U (U = 1 eV on Pu)", "starting_structure": "a calculated one from the Alexandria database"}, "values": {"sites": {"K": {"Vzz_1e21_V_per_m2": 0.153, "asymmetry": 0.02, "isotope": "39K", "quadrupole_coupling_size_MHz": 0.224, "highest_NQR_line_MHz": 0.112}, "Pu": {"Vzz_1e21_V_per_m2": null}, "Br": {"Vzz_1e21_V_per_m2": 20.5, "asymmetry": 0.08, "Vzz_axis": "towards a neighbouring Pu", "isotope": "79Br", "quadrupole_coupling_size_MHz": 153, "highest_NQR_line_MHz": 76.7}}}, "ground_state": {"method": "r²SCAN+U", "program": "dft", "energy_above_hull_meV_per_atom": 107, "magnetic_order": "antiferromagnetic"}, "notes_on_the_results": {"notes": ["In 10²¹ V/m², Vzz comes out as +0.1 (asymmetry 0.69) at Pu. That isn't given as a value, since the f shell may be partly filled, and this calculation can't be relied on for which of its orbitals are filled.", "Among the atoms of Br, Vzz lies along 3 different directions.", "By Löwdin's projections, Br's p orbital along the axis of Vzz holds 1.63 electrons, and the two across it 1.82 each on average. These counts move charge from anions to cations, so they compare only between sites with like neighbours, and to about 0.03 electron. In our tests an imbalance of under 0.2 electron followed the gradient poorly.", "The remaining notes are on the crystal's structure and ground state.", "The ground state's moments on plutonium are the spins alone, without the orbital moments that spin–orbit coupling brings. The real moments on plutonium, and their order, may be quite different, or they may vanish.", "The electrons with a U may settle in several states, and this is the lowest that a search found in this cell."]}, "run_times": {"this_property": ["r²SCAN+U single point with electric field gradients (16 atoms, 100 k-points, spin-polarised): 40 s on 16 vCPUs (Intel Xeon).", "r²SCAN+U single point (16 atoms, 100 k-points, spin-polarised): 76 s on 16 vCPUs (Intel Xeon).", "Together these used 31 vCPU-minutes."]}}